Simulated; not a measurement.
{"film": "amorphous In–Ga oxide (In:Ga = 2:1)", "defect": "one H in an oxygen vacancy", "series": "Single H atoms in oxygen vacancies in amorphous In–Ga oxide (In:Ga = 2:1), from site to site", "method": "Plane-wave PAW DFT in our DFT code, at the one k-point (¼, ¼, ¼) and at the film's own fixed lattice. r²SCAN found the structures, with the middle of a smooth cutoff at 330 eV in the searches and then at 540 eV. HSE06, DD-PBE0 and HISS are single points at those structures, at 510 eV. DD-PBE0 has 1/ε∞ = 0.259 of exact exchange, by the film's calculated ε∞, and HISS is a double range-separated hybrid. An even number of electrons was relaxed without spin, and then tested for a lower magnetic state in r²SCAN, but in the hybrids only at saddles with a narrow gap. \"HSE06, relaxed\" is no single point, but has each structure converged again in HSE06. At each charge DFT relaxed starting structures about the site, and for a full shell that stayed there a learned potential proposed more. The lowest form at the site was taken, which needn't be the lowest in the cell. Where hops were searched, it then settled, step by step, into any lower minimum that it reaches with its electrons kept, either over less than 0.2 eV or, if that minimum is no hop away, by a way no higher than its lowest hop. Values are for the settled form unless they say otherwise. Only forms with the H on metal were searched, and a hydroxyl beside trapped electrons may lie lower. Further electrons count as the defect's if a metal within 4.2 Å of the H has a good share of them, so their trap may be a new bond beside it. Some starts at −1 moved metals or an O by 1 to 3 Å to make room for one, and how fast such a form arises is unknown. The learned potential followed up only the first round of those starts, and only where that gave a new or lower form. A formation energy has the Fermi level at the conduction edge, counts O from ½O₂ and H from ½H₂ at rest, and has Kumagai and Oba's correction for a charge's images. A level (q/q′) is the Fermi level at which those charges tie. Levels are counted from the same method's conduction edge in the perfect cell, with its atoms at rest, so a negative one is in the gap and a positive one in the band. That edge is at Γ, from a 2×2×2 mesh. Electrons that spread over more than a quarter of the atoms are the band's, and give no value. Atoms' shares and charges, lengths and harmonic wavenumbers are r²SCAN's. A free energy adds the ideal gas and three modes for each atom that comes or goes, and no other change in the film's vibrations or edges. To see whether the glass itself had relaxed, each full shell's form was undone, with any missing O put back in the best of up to 25 holes. A form one hop away wasn't, and may include such a gain. It's the end of one of the lowest few hops, and others may end lower. In, Ga and Zn count as bonded to O within 2.65, 2.35 and 2.5 Å, and to H within 2.45, 2.2 and 2.25. A bond to O is broken or made if it passes that by 0.15 Å on both sides. Coordinates are in Å from the O, the vacant site, the H or the middle of two H.", "film's_making": "The film is modelled by 8 cubic, periodic and stoichiometric cells of 180 atoms, with no surface and no hydrogen of their own. A learned potential cooled each from a melt, at 10 K/ps from 1,900 to 700 K, at no pressure. r²SCAN relaxed the cells to zero pressure, though a cube keeps a shear stress of about 1 GPa, and aged them: it put a vacancy (neutral, and +2) or a proton at each O, or a hydride beside each metal atom, relaxed, undid that and relaxed again, and kept any form that was over 0.04 eV lower with no O–O or metal–metal bond. A wider search can still find lower ones. A sputtered or ALD film isn't made so, and its structure may differ.", "known_errors": "At 34 sites r²SCAN's search was repeated with twice the effort and another seed. Of their 60 forms, 49 kept their energy within 0.05 eV. Seven came out lower, by up to 0.4 eV (about 30% of r²SCAN's gap), and four higher, by up to 0.75. Forms in five compositions were relaxed again in cells eight times as large, in r²SCAN at the lower cutoff and with no new search. Some bare vacancies then gave their electrons to the band, and fell by 0.4 to 1.5 eV (30% of r²SCAN's gap or more), so the small cell can hold forms that a film wouldn't. They were all three neutral ones whose filled level lay within 0.3 eV of the conduction edge, three of 13 from there to 0.7, and seven of nine at +1 within 0.6, but none of 13 deeper forms. With electrons kept at the defect, 39 levels moved by 0.05 eV (root mean square; 4% of that gap), and 81 formation energies by 0.06, but 20 others, in which more than five atoms move over 0.5 Å, by 0.18 (15%). At the same structures, 16 r²SCAN levels differed in VASP by 0.04 eV, and 40 formation energies by 0.07 (root mean squares; 3 and 5% of the gap). From each method's conduction edge, 29 levels lay on average 0.57 eV higher in r²SCAN than in the RPA with G₀W₀'s edge, and 0.40 higher in HSE06 (19 and 14% of G₀W₀'s gap). DD-PBE0's and HISS's differed from the RPA's by 2 and 5% of it (root mean squares), though their gaps are 17% wider. Those tests were made before starts that rearrange the film were added at −1. With about twice the starts, that form's energy then stayed within 0.05 eV at 11 of 16 sites, fell at two, by up to 0.7 eV (about half of r²SCAN's gap), and rose at three, by up to 0.5. In cells eight times as large, 20 forms with two electrons trapped beside one H were relaxed again too. Five of the nine whose filled level lay over r²SCAN's conduction edge or within 0.3 eV of it gave them to the band, but none of 11 deeper ones. With their electrons kept, their levels moved by 0.05 eV (root mean square; 3% of r²SCAN's gap). ", "lab_check": "We found no measured thermodynamic level or formation energy of this defect in an amorphous film, so those and their trends with composition are unchecked. In crystalline ZnO, r²SCAN makes H on an O site a shallow donor, as is observed. Five of hydrogen's harmonic wavenumbers in crystalline ZnO and In₂O₃ were 5.3% from measured ones in r²SCAN (root mean square, with the stretches' anharmonicity taken out), which just misses our bar of 5%. This defect's two were 8% low and 5% high. HSE06's gap of amorphous InGaZnO₄ is 21% under measured ones, and DD-PBE0's and HISS's are 8 to 9% over.", "cell": {"atoms": "In48 Ga24 O108", "side_Å": 13.21, "film's_density_g/cm³": 6.44}, "site": "cell 7, site 164 (InGa2), an O that was chosen at random, apart from its cell's others", "that_O_in_the_perfect_film": {"its_metals_(and_how_many_O_each_has)": "Ga at 1.86 Å (5 O), Ga at 1.94 Å (5 O), In at 2.26 Å (7 O)", "Bader_charge_e": -1.3, "electron's_potential_energy_over_the_mean_at_O_eV": -0.07, "atoms_within_3.5_Å_xyz": "O 0.00 0.00 0.00; Ga 0.75 1.47 -0.84; Ga 0.95 -1.63 0.47; In -0.71 0.86 1.97; O 0.16 -1.49 2.19; In -1.44 -1.73 -1.69; O -0.73 2.68 0.52; O 0.74 -2.35 -1.39; O 2.11 0.47 -1.86; O 2.69 -1.04 0.58; O -2.73 0.41 1.16; O 1.04 1.84 2.41; O -0.13 2.29 -2.26; O -1.81 -2.76 0.18; O -0.57 -0.64 -3.22; O 2.03 2.80 -0.31"}, "cell's_gap_eV": {"r²SCAN": 1.38, "HSE06": 2.38, "DD-PBE0": 3.15, "HISS": 3.3, "HSE06, relaxed": 2.45}, "calculated_static_permittivity_in_the_correction": 14.8, "charges": [{"charge": "+1", "starting_structures": "28", "hydrogen_is": "H on metal", "hydrogen": [{"nearest_O_Å": 2.697, "its_metals": "Ga at 1.58 Å (3 O), In at 2.44 Å (5 O)", "Bader_charge_e": -0.43}], "from_the_chosen_site_Å": 0.37, "film's_change": {"furthest_move": "O by 0.76 Å", "move_over_0.5_Å": "1 O, 1 In and 1 Ga", "bonds_broken": "1 In–O", "bonds_made": "1 In–O and 1 Ga–O"}, "atoms_within_3.5_Å_xyz": "H 0.00 0.00 0.00; Ga 0.68 1.12 -0.88; In -0.99 0.80 2.08; O -1.00 2.43 0.61; Ga 1.02 -2.44 0.60; O 2.00 0.09 -1.88; O 2.38 -1.21 0.64; O 0.91 1.48 2.36; O -0.26 1.96 -2.23; O -2.81 0.13 1.09; O 0.57 -2.74 -1.24; O -0.03 -2.25 2.09; O 1.89 2.47 -0.33; In -1.60 -2.23 -1.71; O -0.65 -0.94 -3.03", "H's_wavenumbers_cm⁻¹": [1752, 811, 621], "formation_energy_eV": {"r²SCAN": 3.11, "HSE06": 3.13, "DD-PBE0": 3.48, "HISS": 3.75, "HSE06, relaxed": 3.18}, "of_which_the_images'_correction_in_r²SCAN_eV": 0.06, "to_add_for_a_free_energy_eV": {"for its H, against 0.05 bar of H₂": {"100 °C": 0.31}, "note": "Those two gases can't be in equilibrium together. In H₂, water sets a far lower potential for O, which wasn't calculated."}}, {"charge": "0", "starting_structures": "5, of which 1 trapped their charge elsewhere in the film and 4 gave electrons to the conduction band"}, {"charge": "−1", "starting_structures": "72, of which 54 gave electrons to the conduction band and 1 trapped their charge elsewhere in the film", "hydrogen_is": "H on metal", "hydrogen": [{"nearest_O_Å": 2.458, "its_metals": "Ga at 1.53 Å (3 O), In at 2.31 Å (6 O)", "Bader_charge_e": -0.4}], "trapped_electrons": {"of_the_highest_filled_level": "In with 4 O has 19% (and gains 0.67 e), In with 4 O has 14% (and gains 0.50 e)", "closest_of_those_metals": "In–In at 2.97 Å, against 3.81 in the perfect film"}, "from_the_chosen_site_Å": 1.14, "film's_change": {"furthest_move": "O by 3.07 Å", "move_over_0.5_Å": "4 O and 4 In", "bonds_broken": "7 In–O", "bonds_made": "5 In–O and 1 Ga–O"}, "atoms_within_3.5_Å_xyz": "H 0.00 0.00 0.00; Ga 0.13 0.86 -1.25; In -1.59 0.27 1.65; Ga -0.17 -2.36 0.05; O -1.79 -1.58 -0.59; O -0.53 -1.64 1.76; O 1.71 -1.82 0.13; O 0.08 1.33 2.22; O -1.63 2.01 0.21; O 1.35 -0.21 -2.26; O 1.31 2.29 -0.74; Ga 2.63 -1.08 -1.24; O -0.95 1.51 -2.58; In 0.39 3.03 1.13; O 2.81 0.83 1.84", "H's_wavenumbers_cm⁻¹": [2070, 875, 642], "trapped_electrons'_Kohn–Sham_level_eV": {"r²SCAN": -0.71, "HSE06": -1.32, "DD-PBE0": -2.05, "HISS": -1.92, "HSE06, relaxed": -1.43}, "formation_energy_eV": {"r²SCAN": 5.99, "HSE06": 5.72, "DD-PBE0": 5.4, "HISS": 5.82, "HSE06, relaxed": 5.64}, "of_which_the_images'_correction_in_r²SCAN_eV": 0.15, "to_add_for_a_free_energy_eV": {"note": "Those two gases can't be in equilibrium together. In H₂, water sets a far lower potential for O, which wasn't calculated."}}], "level_(+1/−1)_from_the_conduction_edge_eV": {"r²SCAN": 1.44, "HSE06": 1.29, "DD-PBE0": 0.96, "HISS": 1.03, "HSE06, relaxed": 1.23}, "stable_charge_at_the_conduction_edge,_before_any_hop": {"r²SCAN": "+1", "HSE06": "+1", "DD-PBE0": "+1", "HISS": "+1", "HSE06, relaxed": "+1"}, "those_methods_agree_on_it": true, "formation_energy_of_this_site's_vacancy_with_no_H,_before_any_settling_elsewhere,_by_charge_eV": {"+2": {"r²SCAN": 2.63, "HSE06": 2.63, "DD-PBE0": 3.32, "HISS": 3.53, "HSE06, relaxed": 2.73}, "0": {"r²SCAN": 4.41, "HSE06": 4.25, "DD-PBE0": 4.3, "HISS": 4.77, "HSE06, relaxed": 4.24}}, "energy_of_filling_it_from_H₂,_for_each_H,_with_electrons_at_the_conduction_edge_eV": {"from charge 0 to +1": {"r²SCAN": -1.3, "HSE06": -1.12, "DD-PBE0": -0.82, "HISS": -1.01, "HSE06, relaxed": -1.07}, "from charge +2 to +1": {"r²SCAN": 0.48, "HSE06": 0.5, "DD-PBE0": 0.16, "HISS": 0.22, "HSE06, relaxed": 0.44}}, "note_on_the_runs": "A run of rough relaxations has up to four, with the time of all and the steps of the longest.", "run_times": ["rough r²SCAN relaxations of a search, in our DFT code, 13 runs (180 atoms): 66 to 460 s each on 8 vCPUs (AMD EPYC).", "relaxations with a learned potential, and not DFT, 2 runs (180 atoms): 6 to 10 s each on one shared H100.", "rough r²SCAN relaxations of a search, in our DFT code, 28 runs (180 atoms): 147 to 4,084 s each on 4 vCPUs (AMD EPYC, Intel Xeon).", "r²SCAN relaxation and single point, in our DFT code, 2 runs (180 atoms): 240 to 583 s each on 8 vCPUs (AMD EPYC, Intel Xeon).", "single points in HSE06, DD-PBE0, HISS, with the search for lower states, in our DFT code, 2 runs (180 atoms): 38 to 40 s each on one H200.", "HSE06 relaxation and single point, in our DFT code, 2 runs (180 atoms): 22 to 25 s each on one H200.", "r²SCAN force constants by finite differences, in our DFT code, 3 runs (180 atoms): 248 to 706 s each on 8 vCPUs (AMD EPYC, Intel Xeon).", "single points in HSE06, DD-PBE0, HISS, with the search for lower states, in our DFT code (180 atoms): 45 s on one H100.", "HSE06 relaxation and single point, in our DFT code (180 atoms): 553 s on 16 vCPUs (AMD EPYC).", "the molecule O₂ in each method, in our DFT code (2 atoms): 82 s on one H200.", "the molecule H₂ in each method, in our DFT code (2 atoms): 61 s on one H200.", "rough r²SCAN relaxations of a search, in our DFT code (180 atoms): 7 s on one H200.", "r²SCAN relaxation and single point, in our DFT code (180 atoms): 15 s on one H200.", "single points in r²SCAN, HSE06, DD-PBE0, HISS, with the search for lower states, in our DFT code (180 atoms): 129 s on one H200.", "single points in HSE06, with the search for lower states, in our DFT code (180 atoms): 40 s on one H200."]}